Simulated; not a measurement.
{"formula": "W2Pd3Pt4", "space_group": "C2/m", "property": "optical response and colour of a metal", "method": {"name": "r²SCAN", "program": "dft", "known_error": "In our tests on 21 metals, its reflectance near 633 nm missed the measured one by 4 percentage points in the median, but by 19 to 28 in copper, TiN and AuAl₂, and in an earlier test by 38 in VN."}, "notes": ["The spectrum is that of independent particles, without local fields or spin–orbit coupling. The free electrons' damping isn't calculated, but taken as 0.1 eV. The transitions between bands are smeared by 0.1 eV, and their lifetimes, which would smooth peaks and dips, are left out.", "A reflectance is a flat surface's at normal incidence, and the colour is that of its mirror reflection in daylight. They and ε are means over polarisations. The film is free-standing and has that mean ε, and the sunlight is AM1.5G. The sphere is far smaller than the wavelength, and a value for a range is a mean over photon energy. The dip is the lowest clear local minimum from 390 to 750 nm, and its place is only rough.", "The lowest plasmon is taken as the first energy at which ε₁ rises through zero with an ε₂ under 2, or under 5 if that zero is sharp."], "structure": {"cell": {"a": 8.739, "b": 3.897, "c": 8.321, "beta": 107.65}, "sites": [["W", "4i", 0.3304, 0, 0.7712], ["Pd", "2a", 0, 0, 0], ["Pd", "4i", 0.328, 0, 0.442], ["Pt", "4i", 0.001, 0, 0.3252], ["Pt", "4i", 0.3321, 0, 0.1083]], "relaxed_in": "r²SCAN", "starting_structure": "a calculated one from the Alexandria database"}, "values": {"unscreened_plasma_energy_of_free_electrons_eV": 3.64, "least_unscreened_plasma_energy_over_polarisations_eV": 2.99, "polarisation_of_plasmon_and_onset": "in the direction in which the crystal conducts best", "lowest_plasmon_eV": null, "interband_onset_eV": null, "reflectance_percent": {"450 nm": 67, "550 nm": 60, "633 nm": 59, "650 nm": 59}, "permittivity_at_633_nm": {"ε1": 13, "ε2": 35}, "dip_in_reflectance": {"wavelength_nm": 660, "reflectance_percent": 59}, "interband_ε2": {"0.5 eV": 37, "0.75 eV": 40, "1 eV": 47, "1.25 eV": 45, "1.5 eV": 39, "2 eV": 35, "3 eV": 33, "5 eV": 7.8}, "colour_CIELAB": {"L*": 82, "a*": 1, "b*": -6, "C*": 6}, "sunlight_absorbed_by_an_opaque_piece_percent": 38, "daylight_through_a_10_nm_film_percent": 10, "width_of_hyperbolic_range_eV": 0.0, "absorption_of_a_small_sphere_in_water_um2_per_um3": {"400 to 700 nm": 6.3, "700 to 1350 nm": 2.8}, "mean_interband_ε2_from_800_to_2500_nm": 42}, "ground_state": {"method": "r²SCAN", "program": "dft", "energy_above_hull_meV_per_atom": 17, "magnetic_order": "none"}, "notes_on_the_results": {"notes": ["The free electrons' plasma energy is 3.64 eV (4.0 at 12° from c, 3.8 along b and 3.0 at 30° from a). The plasmon is given for light polarised in the direction in which the crystal conducts best. That polarisation's ε₁ first rises through zero at 0.56 eV, but with an ε₂ of 44 that is too damped to count as a plasmon. That polarisation has no plasmon up to 24 eV.", "Up to 8 eV, the mean ε₂ of the transitions between bands has local peaks of 49 at 1.1 eV and 48 at 2.6 eV. For light polarised in the direction in which the crystal conducts best, the ε₂ of the transitions between bands is already over 1 at 0.3 eV, the lowest energy that is looked at, so no onset is given.", "At 633 nm, depending on the polarisation, the reflectance runs from 56 to 60%, a contrast of 4 points.", "The absorption of a small sphere of it in water has no strong, clear peak between 0.5 and 5 eV, but rises to 59 μm² per μm³ by 5 eV. The sphere's plasmon needs ε₁ near −3.5 and a small ε₂.", "From 0.37 eV to 0.58 eV, ε₁ is negative for one polarisation and positive for another, and that is the widest of several such stretches. But to count as hyperbolic it has to be larger in size than ε₂ in both, and no such range is 0.05 eV wide. Within that stretch it comes nearest at 0.49 eV, where ε is −22 + 47i at 29° from c and 22 + 52i at 46° from a."]}, "run_times": {"this_property": ["r²SCAN single point with independent-particle optics (9 atoms, 480 k-points, 240-point k-mesh for the optics, 165 bands, k·p interpolation between the k-points): 4.3 min on 4 vCPUs (AMD EPYC)."]}}